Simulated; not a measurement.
{"formula": "BaGe(PO4)2", "space_group": "C2/m", "property": "large polarons", "method": {"name": "r²SCAN, by Fröhlich's model and Feynman's solution of it, from the band masses, the Born charges and the vibrations at Γ", "program": "dft", "known_error": "In our tests on six simple semiconductors and halides, the electrons' coupling lay within 20% of the value that follows from measurements in five (listed by Devreese, arXiv:cond-mat/0004497) and was half of it in CuCl (whose measured phonon we took from memory), and holes, edges of d or f bands and compounds of Pb, Bi or Po weren't tested."}, "notes": ["Masses are in electron masses, at the polar phonons' energy from each band edge, and α is the Fröhlich coupling. The model leaves out short-range forces, which can trap a carrier whatever its α.", "Here k is in the reciprocal vectors of the cell that is given.", "The remaining notes are on the crystal's structure and ground state.", "The gap in r²SCAN is typically 20 to 30% too narrow, by our tests."], "caution": "Some of these results are doubtful; see the notes after them.", "values": {"electron_frohlich_coupling": 3.22, "electron_polaron_binding_meV": 184, "electron_polaron_mass_m_e": 1.3, "hole_frohlich_coupling": null, "hole_polaron_binding_meV": null, "hole_polaron_mass_m_e": null, "mean_longitudinal_polar_phonon_meV": 55}, "structure": {"cell": {"a": 7.978, "b": 5.091, "c": 7.735, "beta": 95.07}, "sites": [["Ba", "2a", 0, 0, 0], ["Ge", "2c", 0, 0, 0.5], ["P", "4i", 0.3694, 0, 0.696], ["O", "4i", 0.2291, 0, 0.5493], ["O", "4i", 0.3174, 0, 0.8794], ["O", "8j", 0.0189, 0.253, 0.3244]], "relaxed_in": "r²SCAN", "starting_structure": "a measured one from the Crystallography Open Database"}, "ground_state": {"method": "r²SCAN", "program": "dft", "energy_above_hull_meV_per_atom": 0, "magnetic_order": "none"}, "notes_on_the_results": {"notes": ["ε∞ is 2.82 and ε₀ is 8.55, and 1/ε∞ − 1/ε₀, as a mean over directions, is 0.236. The longitudinal polar modes that screen most lie between 12 and 147 meV. One mean stands for them only roughly.", "Electrons, at Γ: the conductivity mass is 0.63, and α uses ⟨√m⟩² = 0.64. Summed over the polar modes, α is 3.22, and with a mean phonon of 55 meV the length √(ħ/2mω) is 10.4 Å. The polaron is bound by 184 meV, and its mass is 1.3.", "Holes, at the zone-boundary point k = (1, 0, 0): the conductivity mass is 2.2, and α uses ⟨√m⟩² = 2.7. Summed over the polar modes, α is 6.61, and with a mean phonon of 54 meV the length √(ħ/2mω) is 5.1 Å. The polaron is bound by 411 meV, and its mass is 60. With the band's anisotropy, the coupling is taken to add to the polaron's mass as α = 7.80 would in a round band. By direction and band, the masses run from about 1.5 to 14 or more, so one mass stands for them only roughly. The polaron's binding and mass are unsure, since so strongly coupled a carrier may well trap itself and hop, which a large polaron's model doesn't describe. None of these numbers for the holes counts as a value, since in r²SCAN another valley at the zone-boundary point k = (0, 0, 0.5), or a flat stretch of the band, lies within 0.05 eV of their edge, and the model leaves that out."]}, "run_times": {"this_property": ["r²SCAN DFPT Γ-point phonons, permittivity and Born charges with their ground state (12 atoms, 64 k-points, 64-point k-mesh for the density and further k-points of its own for the field's response): 19 s on 16 vCPUs (AMD EPYC).", "r²SCAN single point with band energies, 2 runs (12 atoms, 64 k-points, bands at 105 k-points): 8 s each on 16 vCPUs (AMD EPYC).", "r²SCAN single point with band energies, 2 runs (12 atoms, 64 k-points, bands at 15 k-points): 15 to 16 s each on 4 vCPUs (AMD EPYC).", "Together these used 11 vCPU-minutes."]}}